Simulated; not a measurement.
{"formula": "Li2UTi2S6", "space_group": "C2/m", "property": "magnetic ground state among collinear orders", "method": {"name": "r²SCAN", "program": "dft", "known_error": "On compounds of Ce, Yb and the actinides in our tests, it told rightly whether a magnet has a net moment or is an antiferromagnet in 29 of 41, and gave moments to 30 of 43 that have no magnetic order. Its competing phases and elements may have used any of our builds. Put on one zero, their energies agreed within 0.13 meV per atom in nine of ten, but about one magnetic run in fifty ended in another state."}, "notes": ["The moments are spins alone, and a site's is that within a sphere whose radius is about 0.4 of its atom's shortest bond.", "A label such as S1 counts that element's sites, in the structure's order.", "The values with spin–orbit coupling rest on a further run, with no atom moved and the spins started along c. All the others leave it out. A small change in an actinide's spin doesn't show that the coupling matters little.", "The polarisation is averaged over about 0.1 eV.", "A partly filled 5f shell has several states in r²SCAN, and a calculation can end in one that is up to 0.1 eV per atom above the lowest, with another gap and another ranking of the magnetic orders.", "The moments on uranium are the spins alone, without the orbital moment, which opposes the spin and is usually as large or larger. The real moments on uranium, and their order, may be quite different, or they may vanish.", "Without a U, r²SCAN can turn an insulating sulfide or selenide with moments into a metal, as r²SCAN did GaV₄S₈ in our tests, though most such metals had no gap in HSE06 either.", "r²SCAN can give a metal moments that are too large, or that the real one lacks, and can choose the wrong order."], "caution": "Some of these results are doubtful; see the notes after them.", "values": {"magnetic_order": "ferromagnetic", "kind_of_order_is_decided_in_this_method": false, "net_moment_μB_per_formula_unit": 4.0, "magnetisation_T": 0.22, "site_moments_μB": {"U": 1.89, "Ti": 0.79, "S1": -0.05, "S2": -0.05}, "spin_polarisation_at_fermi_level_percent": 100, "whole_band_gap_of_the_insulating_spin_eV": 2.18, "with_spin_orbit": {"sizes_of_spin_moments_μB": {"U": 1.73, "Ti": 0.75}, "net_spin_moment_μB_per_formula_unit": 3.89}, "without_it_on_the_same_k_points": {"sizes_of_spin_moments_μB": {"U": 1.88, "Ti": 0.79}, "net_spin_moment_μB_per_formula_unit": 4.0}, "list_of_orders": [{"order": "spins opposed in none of the Ti–U pairs at 3.64 Å, none of the Ti–Ti pairs at 3.66 Å and all of the Ti–U pairs at 6.49 Å", "energy_meV_per_magnetic_atom": -0.4}, {"order": "parallel spins", "energy_meV_per_magnetic_atom": 0}, {"order": "spins opposed in 1/4 of the Ti–U pairs at 3.64 Å, 1/3 of the Ti–Ti pairs at 3.66 Å and 3/4 of the Ti–U pairs at 6.49 Å", "energy_meV_per_magnetic_atom": 40}, {"order": "spins opposed in all of the Ti–U pairs at 3.64 Å, none of the Ti–Ti pairs at 3.66 Å and none of the Ti–U pairs at 6.49 Å", "energy_meV_per_magnetic_atom": 141}]}, "structure": {"cell": {"a": 6.302, "b": 11.042, "c": 6.493, "beta": 109.05}, "sites": [["Li", "4g", 0, 0.1674, 0], ["U", "2c", 0, 0, 0.5], ["Ti", "4h", 0, 0.3344, 0.5], ["S", "4i", 0.2733, 0, 0.2632], ["S", "8j", 0.2486, 0.3216, 0.2657]], "relaxed_in": "r²SCAN", "starting_structure": "a calculated one from the Alexandria database"}, "ground_state": {"method": "r²SCAN", "program": "dft", "energy_above_hull_meV_per_atom": 43}, "notes_on_the_results": {"notes": ["By their coarse meshes of k-points, the list's energies can be several meV off.", "The magnetic order is undecided, since the lowest states are too close to rank with confidence. One of them has opposed spins and no net moment, and the values are for another.", "No state is clearly lower than this one, of those found from 16 collinear starts. The list's distances and energies, per U or Ti atom, are from rougher runs with fewer k-points, on the structure relaxed from parallel spins. With the full k-points, and relaxed only where that promised a gain, the best other state lies 0.3 meV per U or Ti atom lower. That is so slight that parallel spins are shown by convention. The list leaves out further states, from +45 up.", "It is a half-metal, with its gap in the minority spin. r²SCAN puts the filled 5f levels of uranium too high and the empty ones too low, which can close a gap, and then makes its magnetic order and spin polarisation unreliable."]}}